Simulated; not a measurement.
{"material": "amorphous SiO₂/largely crystalline HfO₂ with an oxide layer of 75% B and 25% Ag", "family": "dipole layers between amorphous silica and largely crystalline hafnia", "design": {"dopant": "Ag", "codopant": "B", "share": 75}, "added_cations_1e14_per_cm2": {"Ag": 1.81, "B": 5.44}, "method": "Learned potentials made this structure. NEP89 quenched the two films, and PET-MAD relaxed them, and then, with every mass set to 25 u, melted the middle of the stack at 5000 K, held it at 3200 K for 4.5 ps, cooled it to 1400 K in 9 ps and then to 100 K, and relaxed it. r²SCAN at 500 eV (PAW, Γ point, dipole correction) then relaxed it for up to 12 steps, towards 0.12 eV/Å. Atoms tagged 0 stayed where the potentials put them, and those tagged 2 moved as one body. The undoped stacks' and crystalline oxides' values were calculated beforehand in the DFT code, with the same PAW files. A threshold shift is the vacuum step of a blank, which is the same stack with a layer of HfO₂, less this stack's.", "check_against_measurements": "This method missed its check: for six elements, differences between mean shifts were 0.32 V off, where 0.25 was allowed and predicting no change gives 0.44. That supports a large change's direction, and not its size. The other quantities are unchecked. No measured shift was compared for Ag. No measured shift was compared for B.", "limits": "There is no silicon channel, gate metal or fixed charge, and the layer was put at the interface by hand. The potentials have no explicit long-range electrostatics. PET-MAD's energies favour large dipoles more than r²SCAN's do, so it probably exaggerates differences between layers. The slab's free faces can set its gap. The melt's height is fixed by an assumed volume for each oxide, which the added thickness mostly repeats.", "note": "This is one small glass. Its step scatters from glass to glass by 0.6 to 1.2 V, depending on the layer, so only the mean of many is a prediction. A state's shares are as the DFT code divides it among the atoms, and another division would give other shares.", "zero_of_the_shifts": "The blank only adds HfO₂ to HfO₂, which should shift nothing, yet its vacuum step lies 0.26 ± 0.05 V from that of the stack with no layer, for an unknown cause. So the zero of these shifts is unsure by about that much, and those from the blank were mostly more negative than the measured ones.", "threshold_shift_of_all_cells_V": {"mean": -0.613, "standard_error": 0.095, "cells": 127, "mean_from_the_stack_with_no_layer": -0.352}, "r2SCAN": {"vacuum_step_hafnia_less_silica_eV": -0.895, "slab_gap_eV": 3.25, "highest_filled_state_shares": {"O": 0.37, "Si": 0.0, "Hf": 0.02, "Ag": 0.59, "B": 0.02}, "lowest_empty_state_shares": {"O": 0.41, "Si": 0.0, "Hf": 0.59, "Ag": 0.0, "B": 0.0}, "threshold_shift_V": -0.073, "largest_force_left_eV_per_angstrom": 0.087, "dopants": {"Ag": {"effective_coordination_number": 3.54, "oxygen_bond_angstrom": 2.332, "share_of_its_oxygens_on_Si": 0.0, "share_of_its_oxygens_on_Hf": 0.83}, "B": {"effective_coordination_number": 2.96, "oxygen_bond_angstrom": 1.369, "share_of_its_oxygens_on_Si": 0.31, "share_of_its_oxygens_on_Hf": 0.5}}, "Si_O_Si_bridges": 44, "oxygens_on_one_Si": 8, "O_O_bonds": 0}, "structure_from_the_learned_potentials": {"cell_angstrom": [10.5, 10.5, 29.0], "elements": "O O O Si O O Si O O Si Si Si O O Si Si O Si O Si O Si Si Si O O Si O Si O O O Si Si O O Si O O Si O O Si O O O O O O O O O O Si O Si Si O O Si O O O O O O O O Si O O O O Hf Hf O O O O O O O O Hf Hf O O Hf O O O Hf O O O O Hf Hf O O O O Hf O Hf O O O Hf O Hf Hf O O O O O Hf Hf Hf O O O Hf Hf O O Hf O Hf O O O Hf O Hf O O O O Hf O Hf O Ag O O B B O O O O B O B B B Ag O O O", "tags": "011011110011110001000010000011011101011110111101000011001110011110001010212112212221211212111111112222111222212212111221122122111222221121122211111111111111111111", "positions_angstrom": [[9.99, 1.163, 5.508], [6.878, 1.311, 10.953], [2.509, 9.431, 14.429], [6.334, 0.602, 7.298], [10.196, 8.263, 9.483], [9.256, 5.148, 11.847], [7.352, 2.746, 11.584], [0.76, 9.505, 11.44], [8.33, 4.993, 8.001], [7.31, 4.896, 9.265], [0.064, 1.802, 9.428], [4.567, 8.462, 10.1], [8.463, 9.58, 10.925], [10.471, 3.103, 10.36], [10.016, 8.405, 7.889], [2.273, 7.023, 7.118], [2.165, 5.665, 6.22], [8.741, 6.448, 12.653], [5.89, 4.426, 8.585], [10.462, 2.546, 6.298], [2.137, 4.033, 8.29], [7.879, 7.685, 6.075], [2.698, 4.532, 12.221], [8.198, 4.75, 6.384], [9.816, 9.944, 7.388], [5.176, 10.099, 6.746], [4.969, 8.501, 6.968], [7.59, 0.715, 6.28], [5.087, 3.821, 13.623], [7.129, 6.368, 9.927], [8.616, 7.689, 7.513], [6.256, 3.411, 12.59], [0.065, 4.455, 11.196], [9.882, 8.791, 10.98], [2.608, 6.528, 8.644], [7.639, 3.758, 10.343], [9.007, 10.452, 6.063], [1.128, 4.178, 12.4], [3.076, 4.662, 10.648], [7.804, 0.312, 10.057], [2.7, 0.525, 12.271], [3.49, 7.952, 6.524], [6.339, 7.222, 11.068], [9.661, 7.686, 12.161], [9.185, 1.039, 9.658], [4.831, 0.374, 13.885], [8.546, 9.016, 5.312], [8.704, 2.463, 12.399], [6.987, 0.029, 8.663], [0.841, 7.789, 7.168], [8.214, 6.169, 5.541], [1.482, 3.083, 5.937], [4.691, 6.984, 10.903], [3.246, 0.304, 13.773], [6.249, 7.796, 6.23], [5.566, 3.624, 7.186], [2.153, 5.19, 9.427], [7.177, 6.847, 12.406], [1.416, 0.936, 9.868], [2.477, 4.132, 6.705], [10.492, 2.224, 7.88], [5.09, 3.126, 15.07], [6.048, 8.849, 10.787], [3.249, 9.397, 10.313], [3.662, 3.444, 12.909], [5.664, 2.043, 7.498], [4.088, 3.887, 6.558], [4.992, 8.235, 8.557], [2.036, 10.356, 10.937], [6.736, 4.058, 6.137], [0.712, 5.509, 10.125], [9.41, 3.754, 5.954], [3.591, 0.412, 21.675], [0.752, 0.252, 15.659], [2.179, 5.669, 22.16], [3.018, 3.306, 17.43], [2.125, 9.056, 19.986], [8.8, 2.17, 23.639], [8.802, 9.166, 23.64], [0.702, 4.207, 18.518], [1.064, 0.42, 21.874], [6.315, 3.921, 21.875], [0.742, 9.17, 23.686], [4.082, 6.784, 19.546], [10.095, 0.419, 23.267], [8.008, 3.911, 18.057], [10.224, 0.507, 13.966], [2.18, 9.169, 22.16], [7.085, 1.004, 14.379], [8.8, 5.671, 23.642], [2.168, 2.114, 19.992], [9.794, 3.308, 17.575], [7.396, 2.14, 20.094], [1.833, 0.374, 17.428], [7.132, 5.64, 20.026], [5.623, 2.407, 17.967], [0.602, 7.671, 19.744], [6.537, 3.785, 19.312], [8.843, 7.414, 21.682], [3.55, 9.167, 23.633], [8.843, 0.414, 21.683], [0.741, 2.17, 23.688], [1.283, 0.397, 19.268], [3.42, 7.079, 17.672], [8.824, 1.884, 14.268], [6.316, 0.422, 21.874], [3.59, 3.916, 21.676], [1.062, 3.919, 21.872], [4.843, 7.419, 23.261], [10.056, 1.604, 18.853], [7.431, 9.17, 22.167], [2.178, 2.17, 22.159], [7.607, 9.208, 20.067], [5.989, 2.169, 23.688], [7.78, 7.593, 17.191], [5.567, 7.815, 18.902], [10.238, 9.062, 16.064], [4.843, 0.418, 23.26], [10.095, 3.918, 23.266], [4.028, 2.089, 16.341], [7.276, 0.578, 17.931], [1.065, 7.418, 21.874], [6.316, 7.421, 21.876], [2.515, 3.929, 19.208], [4.843, 3.919, 23.261], [5.99, 5.669, 23.689], [9.815, 5.294, 16.253], [7.494, 7.432, 19.185], [2.108, 5.974, 20.001], [7.43, 2.17, 22.166], [3.548, 2.167, 23.63], [3.55, 5.67, 23.631], [0.743, 5.668, 23.686], [10.095, 7.418, 23.266], [4.563, 4.87, 19.273], [9.672, 7.285, 16.825], [3.592, 7.415, 21.675], [2.626, 1.306, 14.928], [10.196, 9.549, 19.445], [8.84, 3.918, 21.683], [7.43, 5.67, 22.168], [5.99, 9.171, 23.688], [8.487, 0.464, 19.516], [9.504, 6.893, 18.852], [8.588, 9.102, 14.454], [5.093, 0.451, 16.912], [10.105, 1.899, 16.108], [9.124, 5.048, 15.073], [6.142, 10.488, 14.266], [2.148, 7.493, 15.682], [5.08, 5.459, 13.852], [6.435, 9.217, 14.51], [1.108, 7.431, 17.757], [6.064, 1.106, 17.65], [4.02, 7.587, 14.204], [2.278, 7.331, 17.045], [2.914, 8.147, 14.755], [4.029, 6.309, 13.679], [5.654, 8.578, 16.551], [8.978, 6.201, 14.265], [8.633, 3.843, 14.832], [2.901, 5.945, 13.004]]}, "structure_after_r2SCAN": {"cell_angstrom": [10.5, 10.5, 29.0], "elements": "O O O Si O O Si O O Si Si Si O O Si Si O Si O Si O Si Si Si O O Si O Si O O O Si Si O O Si O O Si O O Si O O O O O O O O O O Si O Si Si O O Si O O O O O O O O Si O O O O Hf Hf O O O O O O O O Hf Hf O O Hf O O O Hf O O O O Hf Hf O O O O Hf O Hf O O O Hf O Hf Hf O O O O O Hf Hf Hf O O O Hf Hf O O Hf O Hf O O O Hf O Hf O O O O Hf O Hf O Ag O O B B O O O O B O B B B Ag O O O", "tags": "011011110011110001000010000011011101011110111101000011001110011110001010212112212221211212111111112222111222212212111221122122111222221121122211111111111111111111", "positions_angstrom": [[9.99, 1.163, 5.508], [6.916, 1.287, 10.95], [2.714, 9.526, 14.206], [6.334, 0.602, 7.298], [10.24, 8.27, 9.47], [9.282, 5.149, 11.861], [7.412, 2.73, 11.534], [0.825, 9.547, 11.407], [8.33, 4.993, 8.001], [7.31, 4.896, 9.265], [0.089, 1.787, 9.415], [4.617, 8.453, 10.107], [8.515, 9.566, 10.914], [10.55, 3.074, 10.364], [10.016, 8.405, 7.889], [2.273, 7.023, 7.118], [2.165, 5.665, 6.22], [8.842, 6.493, 12.642], [5.89, 4.426, 8.585], [10.462, 2.546, 6.298], [2.137, 4.033, 8.29], [7.879, 7.685, 6.075], [2.719, 4.537, 12.209], [8.198, 4.75, 6.384], [9.816, 9.944, 7.388], [5.176, 10.099, 6.746], [4.969, 8.501, 6.968], [7.59, 0.715, 6.28], [5.15, 3.827, 13.539], [7.152, 6.353, 9.954], [8.616, 7.689, 7.513], [6.322, 3.41, 12.521], [0.078, 4.434, 11.198], [9.954, 8.811, 10.966], [2.608, 6.528, 8.644], [7.691, 3.732, 10.288], [9.007, 10.452, 6.063], [1.153, 4.18, 12.401], [3.077, 4.701, 10.635], [7.833, 0.289, 10.048], [2.785, 0.648, 12.102], [3.49, 7.952, 6.524], [6.404, 7.246, 11.095], [9.786, 7.683, 12.116], [9.208, 1.028, 9.649], [4.97, 0.56, 13.647], [8.546, 9.016, 5.312], [8.797, 2.476, 12.295], [6.987, 0.029, 8.663], [0.841, 7.789, 7.168], [8.214, 6.169, 5.541], [1.482, 3.083, 5.937], [4.753, 6.998, 10.94], [3.389, 0.432, 13.577], [6.249, 7.796, 6.23], [5.566, 3.624, 7.186], [2.137, 5.193, 9.42], [7.283, 6.91, 12.416], [1.452, 0.908, 9.753], [2.477, 4.132, 6.705], [10.492, 2.224, 7.88], [5.156, 3.151, 14.987], [6.102, 8.861, 10.766], [3.293, 9.379, 10.288], [3.722, 3.447, 12.834], [5.664, 2.043, 7.498], [4.088, 3.887, 6.558], [4.992, 8.235, 8.557], [2.09, 10.378, 10.852], [6.736, 4.058, 6.137], [0.692, 5.494, 10.11], [9.41, 3.754, 5.954], [3.824, 0.48, 21.421], [0.918, 0.341, 15.464], [2.412, 5.736, 21.906], [3.136, 3.416, 17.237], [2.34, 9.108, 19.732], [9.032, 2.238, 23.386], [9.034, 9.234, 23.387], [0.862, 4.27, 18.445], [1.297, 0.487, 21.621], [6.548, 3.988, 21.621], [0.975, 9.237, 23.433], [4.26, 6.888, 19.277], [10.328, 0.486, 23.013], [8.177, 3.931, 17.822], [10.382, 0.604, 13.803], [2.413, 9.236, 21.906], [7.21, 1.094, 14.285], [9.033, 5.738, 23.388], [2.403, 2.166, 19.761], [10.004, 3.377, 17.438], [7.604, 2.204, 19.852], [2.082, 0.498, 17.206], [7.344, 5.7, 19.773], [5.744, 2.42, 17.814], [0.778, 7.743, 19.508], [6.713, 3.841, 19.081], [9.076, 7.481, 21.428], [3.783, 9.234, 23.379], [9.076, 0.482, 21.43], [0.974, 2.237, 23.434], [1.506, 0.464, 19.054], [3.615, 7.186, 17.389], [8.966, 1.943, 14.167], [6.549, 0.489, 21.62], [3.823, 3.984, 21.423], [1.295, 3.986, 21.618], [5.076, 7.486, 23.008], [10.28, 1.65, 18.661], [7.664, 9.238, 21.914], [2.411, 2.238, 21.906], [7.827, 9.262, 19.808], [6.222, 2.237, 23.434], [7.957, 7.586, 16.922], [5.755, 7.912, 18.66], [10.397, 9.143, 15.897], [5.076, 0.486, 23.006], [10.328, 3.986, 23.012], [4.105, 2.09, 16.244], [7.481, 0.669, 17.676], [1.298, 7.486, 21.62], [6.549, 7.488, 21.623], [2.711, 4.013, 19.033], [5.076, 3.986, 23.007], [6.223, 5.736, 23.435], [10.064, 5.25, 16.125], [7.668, 7.488, 18.92], [2.321, 6.059, 19.76], [7.663, 2.238, 21.913], [3.781, 2.235, 23.376], [3.783, 5.738, 23.378], [0.976, 5.735, 23.432], [10.328, 7.486, 23.012], [4.756, 4.975, 19.032], [9.859, 7.306, 16.566], [3.825, 7.482, 21.421], [2.741, 1.398, 14.735], [10.415, 9.616, 19.212], [9.073, 3.985, 21.43], [7.663, 5.737, 21.915], [6.222, 9.239, 23.434], [8.689, 0.523, 19.269], [9.682, 6.987, 18.599], [8.572, 9.259, 14.656], [5.273, 0.473, 16.708], [10.28, 1.969, 15.954], [9.315, 5.068, 14.976], [6.251, 10.618, 14.054], [2.273, 7.61, 15.447], [5.163, 5.467, 13.721], [6.5, 9.321, 14.201], [1.286, 7.461, 17.528], [6.234, 1.145, 17.436], [4.169, 7.63, 14.003], [2.447, 7.412, 16.8], [3.076, 8.234, 14.53], [4.117, 6.322, 13.567], [5.784, 8.613, 16.284], [9.158, 6.284, 14.257], [8.772, 3.911, 14.659], [2.932, 5.937, 13.01]]}, "run_times": ["melt and quench of 2 cells with the learned potential PET-MAD, 64 runs (162 atoms): 2,825 to 5,617 s each on 4 vCPUs (AMD EPYC, Intel Xeon).", "r²SCAN relaxation, 127 runs (162 atoms): 125 to 1,172 s each on 16 vCPUs (AMD EPYC, Intel Xeon).", "HSE06 single point, 4 runs (162 atoms): 470 to 717 s each on 16 vCPUs (AMD EPYC, Intel Xeon)."]}